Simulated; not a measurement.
{"formula": "CaZn3Ge2", "space_group": "C2/m", "property": "electric field gradients and quadrupole couplings", "method": {"name": "r²SCAN", "program": "dft", "known_error": "In our tests on 74 crystals, 83 quadrupole couplings of various elements lay typically 10% from the measured ones, and within 25% four times in five, though small ones can be far off."}, "notes": ["The gradients are for atoms at rest. Vzz is the tensor's principal value of largest size. A coupling is the size of eQVzz/h, for the isotope's tabulated quadrupole moment Q (Stone, IAEA, INDC(NDS)-0833, 2021). A site's number counts its element's sites in the structure's order."], "caution": "Some of these results are doubtful; see the notes after them.", "values": {"sites": {"Ca": {"Vzz_1e21_V_per_m2": 0.59, "asymmetry": 0.77, "isotope": "43Ca", "quadrupole_coupling_size_MHz": 0.587, "highest_NQR_line_MHz": 0.118}, "Zn1": {"Vzz_1e21_V_per_m2": -1.69, "asymmetry": 0.35, "Vzz_axis": "along c", "isotope": "67Zn", "quadrupole_coupling_size_MHz": 4.98, "highest_NQR_line_MHz": 1.46}, "Zn2": {"Vzz_1e21_V_per_m2": -2.55, "asymmetry": 0.7, "Vzz_axis": "along its bonds to Ge and Zn", "isotope": "67Zn", "quadrupole_coupling_size_MHz": 7.54, "highest_NQR_line_MHz": 2.1}, "Zn3": {"Vzz_1e21_V_per_m2": 3.57, "asymmetry": 0.77, "Vzz_axis": "at 88° to its shortest bond (to Ge)", "isotope": "67Zn", "quadrupole_coupling_size_MHz": 10.5, "highest_NQR_line_MHz": 2.89}, "Ge1": {"Vzz_1e21_V_per_m2": -2.61, "asymmetry": 0.99, "isotope": "73Ge", "quadrupole_coupling_size_MHz": 12.4, "highest_NQR_line_MHz": 1.89}, "Ge2": {"Vzz_1e21_V_per_m2": 8.12, "asymmetry": 0.16, "isotope": "73Ge", "quadrupole_coupling_size_MHz": 38.5, "highest_NQR_line_MHz": 6.4}}}, "structure": {"cell": {"a": 16.056, "b": 4.072, "c": 7.543, "beta": 114.91}, "sites": [["Ca", "4i", 0.1427, 0, 0.0565], ["Zn", "4i", 0.0474, 0, 0.3997], ["Zn", "4i", 0.3177, 0, 0.5554], ["Zn", "4i", 0.4005, 0, 0.3204], ["Ge", "4i", 0.2063, 0, 0.7086], ["Ge", "4i", 0.4857, 0, 0.8221]], "relaxed_in": "r²SCAN", "starting_structure": "a calculated one from the Alexandria database"}, "ground_state": {"method": "r²SCAN", "program": "dft", "energy_above_hull_meV_per_atom": 82, "magnetic_order": "none"}, "notes_on_the_results": {"notes": ["At Ca, Ge1 and Ge2, a coarser mesh of k-points may change the gradient by up to a quarter, or by 0.04 × 10²¹ V/m² where it is small.", "Where the asymmetry is near 1, Vzz's sign and axis say little."]}, "run_times": {"this_property": ["r²SCAN single point with electric field gradients, 2 runs (12 atoms): 21 s (972 k-points) and 23 s (432 k-points) on 16 vCPUs (AMD EPYC)."]}}